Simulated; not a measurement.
{"formula": "Cu", "space_group": "P6_3/mmc", "property": "relaxed structure and formation energy", "method": {"name": "r²SCAN", "program": "dft", "known_error": "On elements in our tests, it missed measured volumes by 1.5% on average. Its competing phases and elements may have used one too. Put on one zero, their energies agreed within 0.13 meV per atom in nine of ten, but about one magnetic run in fifty ended in another state."}, "notes": ["A learned potential took the relaxation's first steps, and DFT finished it. No distortion of lower symmetry was looked for, except any that an order of spins or orbitals brings, so the crystal may be unstable against one.", "The hull is built from a list of measured and predicted phases of these elements, in the same method. Most of those were relaxed by a learned potential and then loosely by DFT, which in a few left the potential's cell as it was.", "In our tests the cohesive energies of 22 transition metals missed by 0.4 eV per atom on average, and a compound carries its elements' errors in proportion.", "The states at the Fermi level are averaged over about 0.1 eV.", "A label such as Cu1 counts that element's sites, in the structure's order.", "The formation energy is relative to fcc Cu.", "The relaxed crystal is itself among the listed phases, one from the Materials Project."], "structure": {"cell": {"a": 2.528, "c": 8.272}, "sites": [["Cu", "2a", 0, 0, 0], ["Cu", "2c", "1/3", "2/3", 0.25]], "relaxed_in": "r²SCAN", "before_relaxation": {"source": "a calculated one from the Alexandria database", "space_group": "P6_3/mmc", "cell": {"a": 2.561, "c": 8.398}, "sites": [["Cu", "2a", 0, 0, 0], ["Cu", "2c", "1/3", "2/3", 0.25]]}}, "values": {"formation_energy_eV_per_atom": 0.004, "energy_above_hull_meV_per_atom": 4, "cohesive_energy_eV_per_atom": 3.89, "band_gap_eV": 0.0, "states_at_fermi_level_per_eV_per_atom": 0.3, "unenhanced_sommerfeld_coefficient_mJ_per_K2_per_mol_of_atoms": 0.7, "density_g_per_cm3": 9.22, "volume_Å3_per_atom": 11.44, "magnetic_order": "none", "dimensions_of_bonding": 3, "is_polar": false, "nearest_neighbours_Å": {"Cu–Cu": 2.53}, "neighbours": {"Cu1": "12 Cu at 2.53 Å [cuboctahedron]", "Cu2": "12 Cu at 2.53 Å [anticuboctahedron]"}}, "measured": ["Measured on Cu (Fm-3m): Sommerfeld coefficient 0.669 mJ/(K²·mol of atoms) (low-temperature specific heat).", "Measured on Cu (Fm-3m): Sommerfeld coefficient 0.688 mJ/(K²·mol of atoms) (from helium-temperature specific heat).", "Measured on Cu (Fm-3m): Sommerfeld coefficient 0.72 mJ/(K²·mol of atoms) (low-temperature calorimetry).", "Measured on Cu (Fm-3m): band gap 0 eV (a metal, no gap).", "Measured on Cu (phase not stated): cohesive energy 81 kcal/mol (evaporation energy).", "Measured on Cu (Fm-3m): cohesive energy 339 kJ/mol (heat of atomization).", "Measured on Cu (Fm-3m): cohesive energy 3.52 eV per atom (sublimation energy).", "Measured on Cu (fcc, Fm-3m): density 8.94 g/cm³.", "Measured on Cu (cubic, Fm-3m): density 8.96 g/cm³ (298 K).", "Measured on Cu (fcc, Fm-3m): density 8.9 g/cm³.", "Measured on Cu (Fm-3m): volume 11.81 Å³/atom (diffraction).", "Measured on Cu (Fm-3m): volume 11.79 Å³/atom (293 K, diffraction)."], "notes_on_the_results": {"notes": ["Another structure of this formula, a measured one (COD 9013014) in space group Fm-3m, lies 5 meV per atom below the crystal, which counts as a tie, and has nearly the same volume.", "No lower state came from starting with parallel spins."]}, "run_times": {"relaxation_and_ground_state": ["The learned potential PET-MAD, first guess at the structure, which DFT may not use (4 atoms): 14 s on 4 vCPUs (AMD EPYC).", "r²SCAN single point, 3 runs (4 atoms): from 5 s (980 k-points, light settings) to 7 s (980 k-points, spin-polarised, light settings) on 4 vCPUs (AMD EPYC), summing to 18 s.", "r²SCAN relaxation (4 atoms, 1,125 k-points, 7 steps): 10 s on 4 vCPUs (AMD EPYC).", "r²SCAN relaxation (4 atoms, 5,408 k-points, 8 steps): 11 s on 16 vCPUs (AMD EPYC).", "r²SCAN single point with band energies (4 atoms, 1,280 k-points, bands at 358 k-points): 9 s on 4 vCPUs (AMD EPYC).", "Together these used 6.3 vCPU-minutes."]}}